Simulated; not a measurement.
{"series": "In on Be's site in BeO, at each charge, as a scatterer of heat", "what_changes": "the charge", "about": "These values are gathered from the members' own records, and the series may have further members that aren't given here. A pair of members is compared in the methods that have both. The methods disagree on it if two put it in opposite orders, each by more than any stated margin, and it's otherwise too close to tell if one is within that margin. Signs are counted likewise. A percentage is null where the mean size is within the margin. Agreement between methods doesn't show that they're right.", "quantities": [{"quantity": "the thermal resistivity that 1e20 defects per cm³ add at 300 K, in m K/kW", "methods_and_checks": ["Each value is from VASP's force constants in that method, our T-matrix for one defect, and phono3py's Boltzmann equation, with our own sum over the three lowest branches. HSE06 and PBEsol take part of their force constants from r²SCAN, so the three aren't independent. Scattering by free carriers is left out, and for dopants that give them the measured added resistivity is typically four times r²SCAN's. For other impurities r²SCAN's is typically off by a factor of 1.6, either way. Both missed our pass mark of 1.5. Defects nearly always lower the conductivity, so the tally of signs says little here."], "members": [{"member": "a charge of +1", "r²SCAN": 4.19, "HSE06": 3.9, "PBEsol": 3.82}, {"member": "a charge of −1", "r²SCAN": 7.5, "HSE06": 7.0, "PBEsol": 6.74}], "agreement": {"all methods": {"on_each_member's_sign": {"agree": 2, "disagree": 0}, "on_each_pair's_order": {"agree": 1, "disagree": 0}}, "HSE06 against r²SCAN": {"on_each_member's_sign": {"agree": 2, "disagree": 0}, "on_each_pair's_order": {"agree": 1, "disagree": 0}, "mean_difference": -0.395, "mean_absolute_difference_as_percent_of_the_mean_size": 6.8, "mean_absolute_difference_in_changes_between_members_as_percent_of_their_mean_size": 6.3}, "PBEsol against r²SCAN": {"on_each_member's_sign": {"agree": 2, "disagree": 0}, "on_each_pair's_order": {"agree": 1, "disagree": 0}, "mean_difference": -0.565, "mean_absolute_difference_as_percent_of_the_mean_size": 9.7, "mean_absolute_difference_in_changes_between_members_as_percent_of_their_mean_size": 11.8}}}, {"quantity": "the fall in the conductivity, as a mean over directions, at 300 K with 1e20 defects per cm³, in per cent", "methods_and_checks": ["Each value is from VASP's force constants in that method, our T-matrix for one defect, and phono3py's Boltzmann equation, with our own sum over the three lowest branches. HSE06 and PBEsol take part of their force constants from r²SCAN, so the three aren't independent. Scattering by free carriers is left out, and for dopants that give them the measured added resistivity is typically four times r²SCAN's. For other impurities r²SCAN's is typically off by a factor of 1.6, either way. Both missed our pass mark of 1.5. Defects nearly always lower the conductivity, so the tally of signs says little here."], "members": [{"member": "a charge of +1", "r²SCAN": 59.3, "HSE06": 59.5, "PBEsol": 58.3}, {"member": "a charge of −1", "r²SCAN": 72.3, "HSE06": 72.5, "PBEsol": 71.2}], "agreement": {"margin": 1.0, "all methods": {"on_each_member's_sign": {"agree": 2, "disagree": 0}, "on_each_pair's_order": {"agree": 1, "disagree": 0}}, "HSE06 against r²SCAN": {"on_each_member's_sign": {"agree": 2, "disagree": 0}, "on_each_pair's_order": {"agree": 1, "disagree": 0}, "mean_difference": 0.2, "mean_absolute_difference_as_percent_of_the_mean_size": 0.3, "mean_absolute_difference_in_changes_between_members_as_percent_of_their_mean_size": 0.0}, "PBEsol against r²SCAN": {"on_each_member's_sign": {"agree": 2, "disagree": 0}, "on_each_pair's_order": {"agree": 1, "disagree": 0}, "mean_difference": -1.05, "mean_absolute_difference_as_percent_of_the_mean_size": 1.6, "mean_absolute_difference_in_changes_between_members_as_percent_of_their_mean_size": 0.8}}}, {"quantity": "the guest's mean stiffness against being moved alone, as a change in per cent from that of the atom that it replaces", "methods_and_checks": ["Each value is from VASP's force constants in that method, our T-matrix for one defect, and phono3py's Boltzmann equation, with our own sum over the three lowest branches. HSE06 and PBEsol take part of their force constants from r²SCAN, so the three aren't independent. Scattering by free carriers is left out, and for dopants that give them the measured added resistivity is typically four times r²SCAN's. For other impurities r²SCAN's is typically off by a factor of 1.6, either way. Both missed our pass mark of 1.5."], "members": [{"member": "a charge of +1", "r²SCAN": 80.0, "HSE06": 74.0, "PBEsol": 68.0}, {"member": "a charge of −1", "r²SCAN": 6.0, "HSE06": 2.0, "PBEsol": 0.0}], "agreement": {"margin": 2.0, "all methods": {"on_each_member's_sign": {"agree": 1, "disagree": 0, "too_close_to_tell": 1}, "on_each_pair's_order": {"agree": 1, "disagree": 0}}, "HSE06 against r²SCAN": {"on_each_member's_sign": {"agree": 1, "disagree": 0, "too_close_to_tell": 1}, "on_each_pair's_order": {"agree": 1, "disagree": 0}, "mean_difference": -5.0, "mean_absolute_difference_as_percent_of_the_mean_size": 11.6, "mean_absolute_difference_in_changes_between_members_as_percent_of_their_mean_size": 2.7}, "PBEsol against r²SCAN": {"on_each_member's_sign": {"agree": 1, "disagree": 0, "too_close_to_tell": 1}, "on_each_pair's_order": {"agree": 1, "disagree": 0}, "mean_difference": -9.0, "mean_absolute_difference_as_percent_of_the_mean_size": 20.9, "mean_absolute_difference_in_changes_between_members_as_percent_of_their_mean_size": 8.1}}}]}